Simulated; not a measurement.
{"formula": "Ca4Au3In", "space_group": "Pmmm", "property": "plasma frequency and Fermi velocity", "method": {"name": "r²SCAN", "program": "The DFT code and BoltzTraP2 26.3.1", "known_error": "In our tests on 28 metals, its plasma frequencies missed the measured ones by 13% in the median and were mostly too high, most of all in the magnets Fe and FeSn, at 1.7 and 2.6 times the measured."}, "notes": ["BoltzTraP2 interpolated the bands from 1215 irreducible k-points. The sums over the Fermi surface are at 300 K, without spin–orbit coupling. The plasma frequency is Drude's, unscreened. All electrons are taken to have one mean free path λ, which isn't calculated. Correlations that make electrons heavier are left out."], "structure": {"cell": {"a": 3.645, "b": 5.221, "c": 10.341}, "sites": [["Ca", "1a", 0, 0, 0], ["Ca", "1c", 0, 0, 0.5], ["Ca", "2r", 0, 0.5, 0.2381], ["Au", "1f", 0.5, 0.5, 0], ["Au", "2s", 0.5, 0, 0.2543], ["In", "1h", 0.5, 0.5, 0.5]], "relaxed_in": "r²SCAN", "starting_structure": "a calculated one from the Alexandria database"}, "values": {"plasma_frequency_eV": 4.78, "rms_fermi_velocity_1e5_m_per_s": 6.91, "resistivity_times_mean_free_path_1e-16_ohm_m2": 16.8, "lowest_plasma_frequency_eV": 4.24, "highest_plasma_frequency_eV": 5.47, "resistivity_times_mean_free_path_along_best_axis_1e-16_ohm_m2": 12.2, "resistivity_times_mean_free_path_along_worst_axis_1e-16_ohm_m2": 21.1}, "ground_state": {"method": "r²SCAN", "program": "dft", "energy_above_hull_meV_per_atom": 48, "magnetic_order": "none"}, "notes_on_the_results": {"notes": ["The plasma frequency is 5.47 eV along a, 4.53 along c and 4.24 along b, with a root mean square of 4.78. On their own k-mesh, these sums have 0.45 states per eV and atom at the Fermi level.", "The resistivity times λ is 12.2 × 10⁻¹⁶ Ω m² along a, 20.5 along c and 21.1 along b, with a harmonic mean of 16.8."]}, "run_times": {"this_property": ["r²SCAN single point with band energies (8 atoms, 240 k-points, bands at 80 k-points): 25 s on 4 vCPUs (AMD EPYC).", "r²SCAN single point with band energies, 6 runs (8 atoms, 240 k-points): from 8 s (bands at 195 k-points) to 23 s (bands at 1,215 k-points) on 16 vCPUs (AMD EPYC), summing to 82 s.", "BoltzTraP2, band interpolation and Boltzmann transport, 4 runs (8 atoms, 6 bands): from 9 s (80 irreducible k-points) to 18 s (1,215 irreducible k-points) on 4 vCPUs (AMD EPYC), summing to 47 s.", "Together these used 27 vCPU-minutes."]}}